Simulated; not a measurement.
{"material": "amorphous SiO₂/largely crystalline HfO₂ with an oxide layer of 75% Nb and 25% Ca", "family": "dipole layers between amorphous silica and largely crystalline hafnia", "design": {"dopant": "Ca", "codopant": "Nb", "share": 75}, "added_cations_1e14_per_cm2": {"Ca": 1.81, "Nb": 5.44}, "method": "Learned potentials made this structure. NEP89 quenched the two films, and PET-MAD relaxed them, and then, with every mass set to 25 u, melted the middle of the stack at 5000 K, held it at 3200 K for 4.5 ps, cooled it to 1400 K in 9 ps and then to 100 K, and relaxed it. r²SCAN at 500 eV (PAW, Γ point, dipole correction) then relaxed it for up to 12 steps, towards 0.12 eV/Å. Atoms tagged 0 stayed where the potentials put them, and those tagged 2 moved as one body. The undoped stacks' and crystalline oxides' values were calculated beforehand in the DFT code, with the same PAW files. A threshold shift is the vacuum step of a blank, which is the same stack with a layer of HfO₂, less this stack's.", "check_against_measurements": "This method missed its check: for six elements, differences between mean shifts were 0.32 V off, where 0.25 was allowed and predicting no change gives 0.44. That supports a large change's direction, and not its size. The other quantities are unchecked. No measured shift was compared for Ca. No measured shift was compared for Nb.", "limits": "There is no silicon channel, gate metal or fixed charge, and the layer was put at the interface by hand. The potentials have no explicit long-range electrostatics. PET-MAD's energies favour large dipoles more than r²SCAN's do, so it probably exaggerates differences between layers. The slab's free faces can set its gap. The melt's height is fixed by an assumed volume for each oxide, which the added thickness mostly repeats.", "note": "This is one small glass. Its step scatters from glass to glass by 0.6 to 1.2 V, depending on the layer, so only the mean of many is a prediction. A state's shares are as the DFT code divides it among the atoms, and another division would give other shares.", "zero_of_the_shifts": "The blank only adds HfO₂ to HfO₂, which should shift nothing, yet its vacuum step lies 0.26 ± 0.05 V from that of the stack with no layer, for an unknown cause. So the zero of these shifts is unsure by about that much, and those from the blank were mostly more negative than the measured ones.", "threshold_shift_of_all_cells_V": {"mean": -0.289, "standard_error": 0.073, "cells": 126, "mean_from_the_stack_with_no_layer": -0.029}, "r2SCAN": {"vacuum_step_hafnia_less_silica_eV": -1.308, "slab_gap_eV": 3.655, "highest_filled_state_shares": {"Si": 0.0, "O": 0.95, "Hf": 0.05, "Nb": 0.0, "Ca": 0.0}, "lowest_empty_state_shares": {"Si": 0.01, "O": 0.33, "Hf": 0.01, "Nb": 0.65, "Ca": 0.0}, "threshold_shift_V": -0.11, "largest_force_left_eV_per_angstrom": 0.086, "dopants": {"Ca": {"effective_coordination_number": 6.0, "oxygen_bond_angstrom": 2.405, "share_of_its_oxygens_on_Si": 0.08, "share_of_its_oxygens_on_Hf": 0.75}, "Nb": {"effective_coordination_number": 4.25, "oxygen_bond_angstrom": 1.884, "share_of_its_oxygens_on_Si": 0.32, "share_of_its_oxygens_on_Hf": 0.41}}, "Si_O_Si_bridges": 44, "oxygens_on_one_Si": 8, "O_O_bonds": 0}, "structure_from_the_learned_potentials": {"cell_angstrom": [10.5, 10.5, 30.0], "elements": "Si O O Si Si Si Si O O Si Si O Si O O O O O O Si O O Si O O O O Si O Si O Si O O O O O O Si O O O Si O Si O Si Si O Si O Si Si O O Si O O O O O O O Si O Si O O O O O O O O O Hf Hf Hf O O O Hf O Hf O Hf O Hf Hf Hf O O O Hf O O Hf Hf O O Hf Hf O O O Hf O O Hf O O Hf O O O O O Hf Hf O O Hf O O Hf O O Hf Hf O O O O O O O O O O O Hf O O O O O Nb O O O O Nb O Nb O O O Nb O O Nb Ca Ca O O O O Nb O", "tags": "0001100000110101011101100110010111110111010011111000110111100100101010101212122222122221221121121121212111221112112121221122122221112112112111221111111111111111111111111", "positions_angstrom": [[0.76, 0.581, 6.156], [4.452, 4.374, 8.322], [8.65, 3.185, 7.045], [2.257, 3.606, 12.004], [10.086, 4.738, 10.72], [4.683, 7.5, 6.856], [5.706, 1.906, 6.249], [0.191, 9.733, 6.863], [2.17, 0.05, 5.504], [8.631, 1.666, 6.456], [6.169, 7.16, 10.864], [4.594, 6.96, 10.546], [9.533, 9.768, 8.006], [2.706, 6.508, 15.008], [4.379, 6.017, 6.243], [1.121, 10.456, 14.195], [1.183, 1.844, 7.082], [1.602, 0.236, 10.692], [0.032, 6.3, 10.739], [10.238, 0.75, 13.733], [5.341, 3.475, 5.984], [5.672, 10.224, 9.706], [7.494, 4.818, 12.512], [3.704, 10.429, 7.759], [3.813, 7.754, 8.212], [4.506, 2.367, 14.51], [8.789, 4.475, 11.63], [9.352, 4.511, 7.649], [2.787, 3.875, 6.346], [1.734, 5.921, 13.863], [4.206, 8.718, 5.865], [9.236, 5.671, 14.98], [9.969, 10.002, 9.551], [7.332, 2.474, 15.112], [5.166, 7.089, 16.14], [6.243, 0.783, 12.185], [7.197, 1.58, 5.706], [6.273, 8.623, 11.593], [3.213, 4.346, 9.398], [6.622, 6.024, 11.903], [8.646, 0.603, 7.699], [3.447, 4.092, 10.977], [1.56, 3.396, 7.293], [2.054, 3.38, 8.838], [3.306, 7.184, 9.604], [0.17, 5.982, 14.318], [1.026, 7.436, 11.318], [2.994, 0.858, 11.162], [2.124, 8.043, 10.277], [7.62, 7.162, 8.004], [9.89, 1.242, 5.463], [4.726, 0.668, 8.789], [5.574, 10.071, 11.348], [3.974, 10.184, 11.744], [8.622, 8.436, 8.001], [0.14, 10.153, 11.003], [7.093, 6.963, 9.537], [3.803, 1.469, 9.876], [6.555, 3.52, 12.734], [9.582, 4.357, 9.245], [0.354, 4.46, 7.014], [0.132, 8.705, 11.731], [4.675, 0.869, 5.529], [4.265, 4.461, 6.698], [9.939, 0.591, 12.145], [3.661, 10.243, 6.134], [2.544, 5.806, 9.294], [8.454, 5.859, 7.42], [1.864, 6.866, 12.566], [5.608, 1.663, 7.866], [0.808, 3.836, 11.294], [6.298, 7.531, 7.117], [2.279, 1.569, 20.643], [6.56, 1.591, 24.535], [7.646, 8.583, 20.764], [5.122, 1.59, 23.009], [6.138, 1.514, 19.296], [10.377, 5.085, 23.005], [6.234, 10.339, 22.722], [9.004, 5.084, 24.473], [3.708, 6.845, 22.529], [10.372, 1.589, 23.006], [6.019, 0.089, 14.74], [5.119, 8.591, 23.014], [3.706, 10.343, 22.526], [7.707, 10.338, 24.107], [8.966, 3.33, 22.521], [3.67, 6.888, 20.347], [7.71, 6.837, 24.107], [7.71, 3.334, 24.105], [2.362, 8.513, 20.602], [4.876, 10.203, 18.928], [3.748, 8.595, 24.487], [0.843, 4.95, 18.928], [7.244, 3.175, 18.89], [8.96, 6.84, 22.522], [3.45, 10.318, 20.411], [8.784, 10.385, 20.47], [1.308, 8.59, 24.534], [10.071, 5.106, 20.847], [2.457, 6.84, 24.111], [8.675, 3.394, 20.383], [6.243, 3.338, 22.714], [7.598, 1.597, 20.774], [10.132, 1.577, 20.8], [3.355, 3.329, 20.429], [0.993, 3.337, 22.714], [6.565, 5.086, 24.534], [0.858, 1.561, 19.099], [7.45, 10.425, 18.909], [6.589, 9.046, 17.022], [2.459, 3.337, 24.108], [2.101, 3.188, 18.75], [2.356, 5.248, 20.248], [0.986, 6.839, 22.721], [4.881, 8.594, 20.896], [0.984, 10.34, 22.72], [8.893, 6.867, 20.341], [2.455, 10.341, 24.111], [9.0, 8.59, 24.477], [10.443, 6.83, 18.909], [6.28, 8.689, 19.325], [3.75, 1.59, 24.483], [3.715, 3.336, 22.525], [5.955, 4.792, 19.006], [6.235, 6.84, 22.723], [1.313, 5.087, 24.534], [10.371, 8.59, 23.007], [5.126, 5.087, 23.01], [10.117, 10.257, 18.919], [9.44, 1.622, 17.126], [10.177, 8.59, 20.821], [8.956, 10.34, 22.52], [7.582, 5.252, 20.245], [4.83, 1.495, 20.89], [6.56, 8.589, 24.537], [4.293, 4.953, 17.407], [8.548, 6.988, 15.707], [1.307, 1.593, 24.535], [7.827, 7.471, 18.474], [0.968, 8.645, 19.101], [4.733, 3.107, 18.997], [3.754, 5.088, 24.479], [9.0, 1.584, 24.48], [6.893, 5.217, 17.227], [8.072, 5.278, 13.944], [9.126, 2.507, 15.605], [2.613, 2.034, 12.226], [2.242, 4.429, 13.41], [1.698, 5.333, 17.137], [4.807, 5.037, 20.816], [6.049, 1.959, 13.751], [1.691, 1.423, 16.717], [6.938, 6.945, 16.769], [10.373, 2.351, 14.123], [2.128, 10.373, 18.818], [9.104, 0.358, 14.817], [1.732, 10.266, 15.984], [5.481, 1.426, 17.131], [5.311, 6.87, 19.002], [3.288, 6.372, 16.847], [8.88, 9.89, 16.934], [3.582, 2.901, 16.826], [0.665, 9.05, 16.863], [9.424, 4.382, 15.966], [2.764, 7.449, 18.357], [3.521, 9.688, 16.033], [5.32, 10.277, 16.359], [10.095, 3.365, 18.941]]}, "structure_after_r2SCAN": {"cell_angstrom": [10.5, 10.5, 30.0], "elements": "Si O O Si Si Si Si O O Si Si O Si O O O O O O Si O O Si O O O O Si O Si O Si O O O O O O Si O O O Si O Si O Si Si O Si O Si Si O O Si O O O O O O O Si O Si O O O O O O O O O Hf Hf Hf O O O Hf O Hf O Hf O Hf Hf Hf O O O Hf O O Hf Hf O O Hf Hf O O O Hf O O Hf O O Hf O O O O O Hf Hf O O Hf O O Hf O O Hf Hf O O O O O O O O O O O Hf O O O O O Nb O O O O Nb O Nb O O O Nb O O Nb Ca Ca O O O O Nb O", "tags": "0001100000110101011101100110010111110111010011111000110111100100101010101212122222122221221121121121212111221112112121221122122221112112112111221111111111111111111111111", "positions_angstrom": [[0.76, 0.581, 6.156], [4.452, 4.374, 8.322], [8.65, 3.185, 7.045], [2.292, 3.549, 11.985], [10.103, 4.694, 10.727], [4.683, 7.5, 6.856], [5.706, 1.906, 6.249], [0.191, 9.733, 6.863], [2.17, 0.05, 5.504], [8.631, 1.666, 6.456], [6.206, 7.124, 10.87], [4.634, 6.905, 10.534], [9.533, 9.768, 8.006], [2.852, 6.455, 14.948], [4.379, 6.017, 6.243], [1.373, 10.347, 14.084], [1.183, 1.844, 7.082], [1.689, 0.146, 10.638], [0.053, 6.254, 10.777], [10.479, 0.661, 13.698], [5.341, 3.475, 5.984], [5.664, 10.178, 9.662], [7.53, 4.776, 12.519], [3.704, 10.429, 7.759], [3.813, 7.754, 8.212], [4.643, 2.158, 14.497], [8.805, 4.394, 11.624], [9.352, 4.511, 7.649], [2.787, 3.875, 6.346], [1.873, 5.853, 13.819], [4.206, 8.718, 5.865], [9.404, 5.513, 14.932], [9.999, 9.987, 9.541], [7.539, 2.347, 14.923], [5.404, 6.888, 16.008], [6.345, 0.762, 12.068], [7.197, 1.58, 5.706], [6.306, 8.595, 11.57], [3.223, 4.327, 9.397], [6.7, 6.026, 11.932], [8.646, 0.603, 7.699], [3.477, 4.039, 10.961], [1.56, 3.396, 7.293], [2.054, 3.38, 8.838], [3.34, 7.156, 9.605], [0.303, 5.856, 14.225], [1.073, 7.386, 11.318], [3.038, 0.811, 11.158], [2.154, 8.01, 10.269], [7.62, 7.162, 8.004], [9.89, 1.242, 5.463], [4.726, 0.668, 8.789], [5.622, 10.04, 11.302], [4.042, 10.17, 11.757], [8.622, 8.436, 8.001], [0.216, 10.105, 10.972], [7.115, 6.937, 9.534], [3.836, 1.465, 9.89], [6.536, 3.516, 12.713], [9.582, 4.357, 9.245], [0.354, 4.46, 7.014], [0.182, 8.663, 11.714], [4.675, 0.869, 5.529], [4.265, 4.461, 6.698], [10.089, 0.569, 12.125], [3.661, 10.243, 6.134], [2.559, 5.786, 9.311], [8.454, 5.859, 7.42], [1.965, 6.815, 12.529], [5.608, 1.663, 7.866], [0.834, 3.8, 11.303], [6.298, 7.531, 7.117], [2.676, 1.322, 20.537], [6.946, 1.343, 24.403], [8.024, 8.344, 20.65], [5.508, 1.342, 22.877], [6.519, 1.29, 19.155], [10.763, 4.837, 22.873], [6.62, 10.091, 22.59], [9.391, 4.836, 24.341], [4.094, 6.597, 22.398], [10.758, 1.341, 22.874], [6.303, -0.041, 14.598], [5.505, 8.343, 22.883], [4.092, 10.095, 22.395], [8.093, 10.09, 23.975], [9.352, 3.082, 22.39], [4.036, 6.649, 20.218], [8.096, 6.589, 23.975], [8.097, 3.086, 23.973], [2.738, 8.259, 20.479], [5.24, 9.982, 18.801], [4.135, 8.347, 24.355], [1.215, 4.698, 18.812], [7.608, 2.966, 18.775], [9.346, 6.592, 22.391], [3.834, 10.075, 20.286], [9.162, 10.149, 20.337], [1.694, 8.342, 24.402], [10.448, 4.856, 20.709], [2.843, 6.592, 23.98], [9.058, 3.162, 20.245], [6.629, 3.09, 22.582], [7.985, 1.366, 20.627], [10.516, 1.325, 20.689], [3.749, 3.092, 20.311], [1.38, 3.089, 22.582], [6.952, 4.838, 24.403], [1.257, 1.308, 19.011], [7.809, 10.172, 18.797], [6.874, 8.834, 16.893], [2.845, 3.089, 23.976], [2.478, 2.948, 18.668], [2.736, 5.01, 20.132], [1.372, 6.591, 22.589], [5.257, 8.347, 20.768], [1.37, 10.092, 22.589], [9.255, 6.633, 20.197], [2.841, 10.093, 23.979], [9.387, 8.342, 24.346], [10.812, 6.585, 18.786], [6.649, 8.467, 19.216], [4.136, 1.342, 24.351], [4.101, 3.088, 22.394], [6.32, 4.558, 18.864], [6.621, 6.592, 22.592], [1.699, 4.839, 24.402], [10.757, 8.342, 22.875], [5.512, 4.839, 22.878], [10.485, 10.038, 18.776], [9.409, 1.43, 17.079], [10.559, 8.36, 20.684], [9.342, 10.092, 22.388], [7.964, 5.025, 20.105], [5.224, 1.261, 20.76], [6.947, 8.341, 24.405], [4.613, 4.732, 17.266], [8.8, 6.869, 15.65], [1.694, 1.345, 24.404], [8.162, 7.246, 18.358], [1.333, 8.404, 18.981], [5.099, 2.878, 18.861], [4.14, 4.84, 24.347], [9.386, 1.336, 24.348], [7.195, 5.01, 17.072], [8.166, 5.17, 13.952], [9.292, 2.342, 15.565], [2.62, 1.975, 12.211], [2.369, 4.36, 13.386], [2.043, 5.027, 17.002], [5.192, 4.802, 20.682], [6.178, 1.88, 13.659], [1.804, 1.192, 16.712], [7.171, 6.755, 16.668], [10.623, 2.235, 14.138], [2.505, 10.119, 18.716], [9.374, 0.207, 14.782], [1.988, 10.088, 15.865], [5.845, 1.227, 17.012], [5.667, 6.648, 18.843], [3.589, 6.15, 16.712], [9.178, 9.641, 16.832], [3.817, 2.707, 16.73], [0.995, 8.816, 16.727], [9.621, 4.228, 15.905], [3.088, 7.189, 18.239], [3.801, 9.611, 15.907], [5.632, 10.104, 16.214], [10.475, 3.101, 18.805]]}, "run_times": ["melt and quench of 2 cells with the learned potential PET-MAD, 64 runs (169 atoms): 3,051 to 6,367 s each on 4 vCPUs (AMD EPYC).", "r²SCAN relaxation, 128 runs (169 atoms): 98 to 828 s each on 16 vCPUs (AMD EPYC, Intel Xeon).", "HSE06 single point, 3 runs (169 atoms): 492 to 898 s each on 16 vCPUs (AMD EPYC, Intel Xeon)."]}